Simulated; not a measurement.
{"series": "on Si₀.₅Ge₀.₅(100)-(2×1), with one H on each dimer atom: a precursor of Si binds at Si–H and loses Cl as HCl", "what_changes": "the rest of the precursor", "about": "These values are gathered from the members' own records, and the series may have further members that aren't given here. A pair of members is compared in the methods that have both. The methods disagree on it if two put it in opposite orders, each by more than any stated margin, and it's otherwise too close to tell if one is within that margin. Signs are counted likewise. A percentage is null where the mean size is within the margin. Agreement between methods doesn't show that they're right.", "quantities": [{"quantity": "the barrier from the lowest earlier minimum on the surface to the saddle, in eV", "methods_and_checks": [{"for": ["SiCl₄", "SiH₂Cl₂"], "about": "Plane-wave PAW DFT on slabs in the DFT code, with no zero-point terms. A learned potential proposed the structures, r²SCAN+rVV10 converged them, and any other method is a single point on those. This sort of step hasn't been checked against measurements. Where 17 of our saddles' energies from the gas were set against experiments, mostly for small molecules on silicon and metals, r²SCAN+rVV10 was off by 0.38 eV on average (70% of their mean size), and too low in 16. On the same structures the error was 0.30 eV (55%) in rev-vdW-DF2, 0.28 eV (51%) in RPBE. RPBE has no dispersion term, so can put a state that dispersion binds, as it does a large adsorbed molecule, far too high. The methods' agreement is therefore also counted without it. A value “on a cluster” is a hybrid's on the slab, corrected to the named method on a cluster that is cut from it, and so isn't independent of that hybrid's."}, {"for": ["Si₂Cl₆"], "about": "Plane-wave PAW DFT on slabs in the DFT code, with no zero-point terms. A learned potential proposed the structures, r²SCAN+rVV10 converged them, and any other method is a single point on those. This sort of step hasn't been checked against measurements. Where 17 of our saddles' energies from the gas were set against experiments, mostly for small molecules on silicon and metals, r²SCAN+rVV10 was off by 0.38 eV on average (70% of their mean size), and too low in 16. On the same structures the error was 0.30 eV (55%) in rev-vdW-DF2, 0.28 eV (51%) in RPBE. RPBE has no dispersion term, so can put a state that dispersion binds, as it does a large adsorbed molecule, far too high. The methods' agreement is therefore also counted without it."}], "members": [{"member": "SiCl₄", "r²SCAN+rVV10": 1.97, "CCSD(T) on a cluster": 2.19, "HSE06-D3(BJ)": 1.93, "rev-vdW-DF2": 1.8, "RPBE": 2.42, "ωB97M-V": 2.14}, {"member": "SiH₂Cl₂", "r²SCAN+rVV10": 1.85, "CCSD(T) on a cluster": 2.14, "HSE06-D3(BJ)": 1.84, "rev-vdW-DF2": 1.72, "RPBE": 2.02, "ωB97M-V": 2.1}, {"member": "Si₂Cl₆", "r²SCAN+rVV10": 1.84, "HSE06-D3(BJ)": 1.83, "rev-vdW-DF2": 1.69, "RPBE": 2.11, "ωB97M-V": 2.05}], "agreement": {"margin": 0.03, "all methods but CCSD(T) on a cluster and RPBE": {"on_each_member's_sign": {"agree": 3, "disagree": 0}, "on_each_pair's_order": {"agree": 2, "disagree": 0, "too_close_to_tell": 1}}, "all methods": {"on_each_member's_sign": {"agree": 3, "disagree": 0}, "on_each_pair's_order": {"agree": 2, "disagree": 1}}, "HSE06-D3(BJ) against r²SCAN+rVV10": {"on_each_member's_sign": {"agree": 3, "disagree": 0}, "on_each_pair's_order": {"agree": 2, "disagree": 0, "too_close_to_tell": 1}, "mean_difference": -0.02, "mean_absolute_difference_as_percent_of_the_mean_size": 1.1, "mean_absolute_difference_in_changes_between_members_as_percent_of_their_mean_size": 23.1}, "rev-vdW-DF2 against r²SCAN+rVV10": {"on_each_member's_sign": {"agree": 3, "disagree": 0}, "on_each_pair's_order": {"agree": 2, "disagree": 0, "too_close_to_tell": 1}, "mean_difference": -0.15, "mean_absolute_difference_as_percent_of_the_mean_size": 8.0, "mean_absolute_difference_in_changes_between_members_as_percent_of_their_mean_size": 30.8}, "ωB97M-V against r²SCAN+rVV10": {"on_each_member's_sign": {"agree": 3, "disagree": 0}, "on_each_pair's_order": {"agree": 2, "disagree": 0, "too_close_to_tell": 1}, "mean_difference": 0.21, "mean_absolute_difference_as_percent_of_the_mean_size": 11.1, "mean_absolute_difference_in_changes_between_members_as_percent_of_their_mean_size": 61.5}, "RPBE against r²SCAN+rVV10": {"on_each_member's_sign": {"agree": 3, "disagree": 0}, "on_each_pair's_order": {"agree": 2, "disagree": 0, "too_close_to_tell": 1}, "mean_difference": 0.297, "mean_absolute_difference_as_percent_of_the_mean_size": 15.7, "mean_absolute_difference_in_changes_between_members_as_percent_of_their_mean_size": 215.4}, "CCSD(T) on a cluster against r²SCAN+rVV10": {"on_each_member's_sign": {"agree": 2, "disagree": 0}, "on_each_pair's_order": {"agree": 1, "disagree": 0}, "mean_difference": 0.255, "mean_absolute_difference_as_percent_of_the_mean_size": 13.4, "mean_absolute_difference_in_changes_between_members_as_percent_of_their_mean_size": 58.3}}}, {"quantity": "the largest rise on the whole way from the reactants to the products, any desorption included, in eV", "methods_and_checks": [{"for": ["SiCl₄", "SiH₂Cl₂"], "about": "Plane-wave PAW DFT on slabs in the DFT code, with no zero-point terms. A learned potential proposed the structures, r²SCAN+rVV10 converged them, and any other method is a single point on those. This sort of step hasn't been checked against measurements. Where 17 of our saddles' energies from the gas were set against experiments, mostly for small molecules on silicon and metals, r²SCAN+rVV10 was off by 0.38 eV on average (70% of their mean size), and too low in 16. On the same structures the error was 0.30 eV (55%) in rev-vdW-DF2, 0.28 eV (51%) in RPBE. RPBE has no dispersion term, so can put a state that dispersion binds, as it does a large adsorbed molecule, far too high. The methods' agreement is therefore also counted without it. A value “on a cluster” is a hybrid's on the slab, corrected to the named method on a cluster that is cut from it, and so isn't independent of that hybrid's."}, {"for": ["Si₂Cl₆"], "about": "Plane-wave PAW DFT on slabs in the DFT code, with no zero-point terms. A learned potential proposed the structures, r²SCAN+rVV10 converged them, and any other method is a single point on those. This sort of step hasn't been checked against measurements. Where 17 of our saddles' energies from the gas were set against experiments, mostly for small molecules on silicon and metals, r²SCAN+rVV10 was off by 0.38 eV on average (70% of their mean size), and too low in 16. On the same structures the error was 0.30 eV (55%) in rev-vdW-DF2, 0.28 eV (51%) in RPBE. RPBE has no dispersion term, so can put a state that dispersion binds, as it does a large adsorbed molecule, far too high. The methods' agreement is therefore also counted without it."}], "members": [{"member": "SiCl₄", "r²SCAN+rVV10": 1.97, "CCSD(T) on a cluster": 2.19, "HSE06-D3(BJ)": 1.93, "rev-vdW-DF2": 1.8, "RPBE": 2.68, "ωB97M-V": 2.14}, {"member": "SiH₂Cl₂", "r²SCAN+rVV10": 1.85, "CCSD(T) on a cluster": 2.14, "HSE06-D3(BJ)": 1.84, "rev-vdW-DF2": 1.72, "RPBE": 2.29, "ωB97M-V": 2.1}, {"member": "Si₂Cl₆", "r²SCAN+rVV10": 1.84, "HSE06-D3(BJ)": 1.83, "rev-vdW-DF2": 1.69, "RPBE": 2.69, "ωB97M-V": 2.05}], "agreement": {"margin": 0.03, "all methods but CCSD(T) on a cluster and RPBE": {"on_each_member's_sign": {"agree": 3, "disagree": 0}, "on_each_pair's_order": {"agree": 2, "disagree": 0, "too_close_to_tell": 1}}, "all methods": {"on_each_member's_sign": {"agree": 3, "disagree": 0}, "on_each_pair's_order": {"agree": 1, "disagree": 1, "too_close_to_tell": 1}}, "HSE06-D3(BJ) against r²SCAN+rVV10": {"on_each_member's_sign": {"agree": 3, "disagree": 0}, "on_each_pair's_order": {"agree": 2, "disagree": 0, "too_close_to_tell": 1}, "mean_difference": -0.02, "mean_absolute_difference_as_percent_of_the_mean_size": 1.1, "mean_absolute_difference_in_changes_between_members_as_percent_of_their_mean_size": 23.1}, "rev-vdW-DF2 against r²SCAN+rVV10": {"on_each_member's_sign": {"agree": 3, "disagree": 0}, "on_each_pair's_order": {"agree": 2, "disagree": 0, "too_close_to_tell": 1}, "mean_difference": -0.15, "mean_absolute_difference_as_percent_of_the_mean_size": 8.0, "mean_absolute_difference_in_changes_between_members_as_percent_of_their_mean_size": 30.8}, "ωB97M-V against r²SCAN+rVV10": {"on_each_member's_sign": {"agree": 3, "disagree": 0}, "on_each_pair's_order": {"agree": 2, "disagree": 0, "too_close_to_tell": 1}, "mean_difference": 0.21, "mean_absolute_difference_as_percent_of_the_mean_size": 11.1, "mean_absolute_difference_in_changes_between_members_as_percent_of_their_mean_size": 61.5}, "RPBE against r²SCAN+rVV10": {"on_each_member's_sign": {"agree": 3, "disagree": 0}, "on_each_pair's_order": {"agree": 1, "disagree": 0, "too_close_to_tell": 2}, "mean_difference": 0.667, "mean_absolute_difference_as_percent_of_the_mean_size": 35.3, "mean_absolute_difference_in_changes_between_members_as_percent_of_their_mean_size": 315.4}, "CCSD(T) on a cluster against r²SCAN+rVV10": {"on_each_member's_sign": {"agree": 2, "disagree": 0}, "on_each_pair's_order": {"agree": 1, "disagree": 0}, "mean_difference": 0.255, "mean_absolute_difference_as_percent_of_the_mean_size": 13.4, "mean_absolute_difference_in_changes_between_members_as_percent_of_their_mean_size": 58.3}}}, {"quantity": "the saddle's energy from the gas, in eV", "methods_and_checks": [{"for": ["SiCl₄", "SiH₂Cl₂"], "about": "Plane-wave PAW DFT on slabs in the DFT code, with no zero-point terms. A learned potential proposed the structures, r²SCAN+rVV10 converged them, and any other method is a single point on those. This sort of step hasn't been checked against measurements. Where 17 of our saddles' energies from the gas were set against experiments, mostly for small molecules on silicon and metals, r²SCAN+rVV10 was off by 0.38 eV on average (70% of their mean size), and too low in 16. On the same structures the error was 0.30 eV (55%) in rev-vdW-DF2, 0.28 eV (51%) in RPBE. RPBE has no dispersion term, so can put a state that dispersion binds, as it does a large adsorbed molecule, far too high. The methods' agreement is therefore also counted without it. A value “on a cluster” is a hybrid's on the slab, corrected to the named method on a cluster that is cut from it, and so isn't independent of that hybrid's."}, {"for": ["Si₂Cl₆"], "about": "Plane-wave PAW DFT on slabs in the DFT code, with no zero-point terms. A learned potential proposed the structures, r²SCAN+rVV10 converged them, and any other method is a single point on those. This sort of step hasn't been checked against measurements. Where 17 of our saddles' energies from the gas were set against experiments, mostly for small molecules on silicon and metals, r²SCAN+rVV10 was off by 0.38 eV on average (70% of their mean size), and too low in 16. On the same structures the error was 0.30 eV (55%) in rev-vdW-DF2, 0.28 eV (51%) in RPBE. RPBE has no dispersion term, so can put a state that dispersion binds, as it does a large adsorbed molecule, far too high. The methods' agreement is therefore also counted without it."}], "members": [{"member": "SiCl₄", "r²SCAN+rVV10": 1.66, "CCSD(T) on a cluster": 1.81, "HSE06-D3(BJ)": 1.47, "rev-vdW-DF2": 1.5, "RPBE": 2.68, "ωB97M-V": 1.75}, {"member": "SiH₂Cl₂", "r²SCAN+rVV10": 1.56, "CCSD(T) on a cluster": 1.78, "HSE06-D3(BJ)": 1.41, "rev-vdW-DF2": 1.45, "RPBE": 2.29, "ωB97M-V": 1.74}, {"member": "Si₂Cl₆", "r²SCAN+rVV10": 1.36, "HSE06-D3(BJ)": 1.1, "rev-vdW-DF2": 1.24, "RPBE": 2.69, "ωB97M-V": 1.4}], "agreement": {"margin": 0.03, "all methods but CCSD(T) on a cluster and RPBE": {"on_each_member's_sign": {"agree": 3, "disagree": 0}, "on_each_pair's_order": {"agree": 2, "disagree": 0, "too_close_to_tell": 1}}, "all methods": {"on_each_member's_sign": {"agree": 3, "disagree": 0}, "on_each_pair's_order": {"agree": 0, "disagree": 1, "too_close_to_tell": 2}}, "HSE06-D3(BJ) against r²SCAN+rVV10": {"on_each_member's_sign": {"agree": 3, "disagree": 0}, "on_each_pair's_order": {"agree": 3, "disagree": 0}, "mean_difference": -0.2, "mean_absolute_difference_as_percent_of_the_mean_size": 13.1, "mean_absolute_difference_in_changes_between_members_as_percent_of_their_mean_size": 36.7}, "rev-vdW-DF2 against r²SCAN+rVV10": {"on_each_member's_sign": {"agree": 3, "disagree": 0}, "on_each_pair's_order": {"agree": 3, "disagree": 0}, "mean_difference": -0.13, "mean_absolute_difference_as_percent_of_the_mean_size": 8.5, "mean_absolute_difference_in_changes_between_members_as_percent_of_their_mean_size": 16.7}, "ωB97M-V against r²SCAN+rVV10": {"on_each_member's_sign": {"agree": 3, "disagree": 0}, "on_each_pair's_order": {"agree": 2, "disagree": 0, "too_close_to_tell": 1}, "mean_difference": 0.103, "mean_absolute_difference_as_percent_of_the_mean_size": 6.8, "mean_absolute_difference_in_changes_between_members_as_percent_of_their_mean_size": 46.7}, "RPBE against r²SCAN+rVV10": {"on_each_member's_sign": {"agree": 3, "disagree": 0}, "on_each_pair's_order": {"agree": 1, "disagree": 1, "too_close_to_tell": 1}, "mean_difference": 1.03, "mean_absolute_difference_as_percent_of_the_mean_size": 67.2, "mean_absolute_difference_in_changes_between_members_as_percent_of_their_mean_size": 200.0}, "CCSD(T) on a cluster against r²SCAN+rVV10": {"on_each_member's_sign": {"agree": 2, "disagree": 0}, "on_each_pair's_order": {"agree": 0, "disagree": 0, "too_close_to_tell": 1}, "mean_difference": 0.185, "mean_absolute_difference_as_percent_of_the_mean_size": 11.5, "mean_absolute_difference_in_changes_between_members_as_percent_of_their_mean_size": 70.0}}}, {"quantity": "the adsorption energy, in eV", "methods_and_checks": [{"for": ["SiCl₄", "SiH₂Cl₂"], "about": "Plane-wave PAW DFT on slabs in the DFT code, with no zero-point terms. A learned potential proposed the structures, r²SCAN+rVV10 converged them, and any other method is a single point on those. This sort of step hasn't been checked against measurements. Where 17 of our saddles' energies from the gas were set against experiments, mostly for small molecules on silicon and metals, r²SCAN+rVV10 was off by 0.38 eV on average (70% of their mean size), and too low in 16. On the same structures the error was 0.30 eV (55%) in rev-vdW-DF2, 0.28 eV (51%) in RPBE. RPBE has no dispersion term, so can put a state that dispersion binds, as it does a large adsorbed molecule, far too high. The methods' agreement is therefore also counted without it. A value “on a cluster” is a hybrid's on the slab, corrected to the named method on a cluster that is cut from it, and so isn't independent of that hybrid's."}, {"for": ["Si₂Cl₆"], "about": "Plane-wave PAW DFT on slabs in the DFT code, with no zero-point terms. A learned potential proposed the structures, r²SCAN+rVV10 converged them, and any other method is a single point on those. This sort of step hasn't been checked against measurements. Where 17 of our saddles' energies from the gas were set against experiments, mostly for small molecules on silicon and metals, r²SCAN+rVV10 was off by 0.38 eV on average (70% of their mean size), and too low in 16. On the same structures the error was 0.30 eV (55%) in rev-vdW-DF2, 0.28 eV (51%) in RPBE. RPBE has no dispersion term, so can put a state that dispersion binds, as it does a large adsorbed molecule, far too high. The methods' agreement is therefore also counted without it."}], "members": [{"member": "SiCl₄", "r²SCAN+rVV10": -0.3, "CCSD(T) on a cluster": -0.38, "HSE06-D3(BJ)": -0.46, "rev-vdW-DF2": -0.3, "RPBE": 0.26, "ωB97M-V": -0.39}, {"member": "SiH₂Cl₂", "r²SCAN+rVV10": -0.29, "CCSD(T) on a cluster": -0.36, "HSE06-D3(BJ)": -0.43, "rev-vdW-DF2": -0.27, "RPBE": 0.27, "ωB97M-V": -0.37}, {"member": "Si₂Cl₆", "r²SCAN+rVV10": -0.49, "HSE06-D3(BJ)": -0.72, "rev-vdW-DF2": -0.45, "RPBE": 0.58, "ωB97M-V": -0.66}], "agreement": {"margin": 0.03, "all methods but CCSD(T) on a cluster and RPBE": {"on_each_member's_sign": {"agree": 3, "disagree": 0}, "on_each_pair's_order": {"agree": 2, "disagree": 0, "too_close_to_tell": 1}}, "all methods": {"on_each_member's_sign": {"agree": 0, "disagree": 3}, "on_each_pair's_order": {"agree": 0, "disagree": 2, "too_close_to_tell": 1}}, "HSE06-D3(BJ) against r²SCAN+rVV10": {"on_each_member's_sign": {"agree": 3, "disagree": 0}, "on_each_pair's_order": {"agree": 2, "disagree": 0, "too_close_to_tell": 1}, "mean_difference": -0.177, "mean_absolute_difference_as_percent_of_the_mean_size": 49.1, "mean_absolute_difference_in_changes_between_members_as_percent_of_their_mean_size": 45.0}, "rev-vdW-DF2 against r²SCAN+rVV10": {"on_each_member's_sign": {"agree": 3, "disagree": 0}, "on_each_pair's_order": {"agree": 2, "disagree": 0, "too_close_to_tell": 1}, "mean_difference": 0.02, "mean_absolute_difference_as_percent_of_the_mean_size": 5.6, "mean_absolute_difference_in_changes_between_members_as_percent_of_their_mean_size": 20.0}, "ωB97M-V against r²SCAN+rVV10": {"on_each_member's_sign": {"agree": 3, "disagree": 0}, "on_each_pair's_order": {"agree": 2, "disagree": 0, "too_close_to_tell": 1}, "mean_difference": -0.113, "mean_absolute_difference_as_percent_of_the_mean_size": 31.5, "mean_absolute_difference_in_changes_between_members_as_percent_of_their_mean_size": 45.0}, "RPBE against r²SCAN+rVV10": {"on_each_member's_sign": {"agree": 0, "disagree": 3}, "on_each_pair's_order": {"agree": 0, "disagree": 2, "too_close_to_tell": 1}, "mean_difference": 0.73, "mean_absolute_difference_as_percent_of_the_mean_size": 202.8, "mean_absolute_difference_in_changes_between_members_as_percent_of_their_mean_size": 255.0}, "CCSD(T) on a cluster against r²SCAN+rVV10": {"on_each_member's_sign": {"agree": 2, "disagree": 0}, "on_each_pair's_order": {"agree": 0, "disagree": 0, "too_close_to_tell": 1}, "mean_difference": -0.075, "mean_absolute_difference_as_percent_of_the_mean_size": 25.4, "mean_absolute_difference_in_changes_between_members_as_percent_of_their_mean_size": null}}}, {"quantity": "the reaction energy, in eV", "methods_and_checks": [{"for": ["SiCl₄", "SiH₂Cl₂"], "about": "Plane-wave PAW DFT on slabs in the DFT code, with no zero-point terms. A learned potential proposed the structures, r²SCAN+rVV10 converged them, and any other method is a single point on those. This sort of step hasn't been checked against measurements. Where 17 of our saddles' energies from the gas were set against experiments, mostly for small molecules on silicon and metals, r²SCAN+rVV10 was off by 0.38 eV on average (70% of their mean size), and too low in 16. On the same structures the error was 0.30 eV (55%) in rev-vdW-DF2, 0.28 eV (51%) in RPBE. RPBE has no dispersion term, so can put a state that dispersion binds, as it does a large adsorbed molecule, far too high. The methods' agreement is therefore also counted without it. A value “on a cluster” is a hybrid's on the slab, corrected to the named method on a cluster that is cut from it, and so isn't independent of that hybrid's."}, {"for": ["Si₂Cl₆"], "about": "Plane-wave PAW DFT on slabs in the DFT code, with no zero-point terms. A learned potential proposed the structures, r²SCAN+rVV10 converged them, and any other method is a single point on those. This sort of step hasn't been checked against measurements. Where 17 of our saddles' energies from the gas were set against experiments, mostly for small molecules on silicon and metals, r²SCAN+rVV10 was off by 0.38 eV on average (70% of their mean size), and too low in 16. On the same structures the error was 0.30 eV (55%) in rev-vdW-DF2, 0.28 eV (51%) in RPBE. RPBE has no dispersion term, so can put a state that dispersion binds, as it does a large adsorbed molecule, far too high. The methods' agreement is therefore also counted without it."}], "members": [{"member": "SiCl₄", "r²SCAN+rVV10": 0.45, "CCSD(T) on a cluster": 0.36, "HSE06-D3(BJ)": 0.16, "rev-vdW-DF2": 0.35, "RPBE": 0.8, "ωB97M-V": 0.4}, {"member": "SiH₂Cl₂", "r²SCAN+rVV10": 0.65, "CCSD(T) on a cluster": 0.6, "HSE06-D3(BJ)": 0.43, "rev-vdW-DF2": 0.57, "RPBE": 0.8, "ωB97M-V": 0.66}, {"member": "Si₂Cl₆", "r²SCAN+rVV10": 0.28, "HSE06-D3(BJ)": -0.1, "rev-vdW-DF2": 0.19, "RPBE": 0.97, "ωB97M-V": 0.17}], "agreement": {"margin": 0.03, "all methods but CCSD(T) on a cluster and RPBE": {"on_each_member's_sign": {"agree": 2, "disagree": 1}, "on_each_pair's_order": {"agree": 3, "disagree": 0}}, "all methods": {"on_each_member's_sign": {"agree": 2, "disagree": 1}, "on_each_pair's_order": {"agree": 0, "disagree": 2, "too_close_to_tell": 1}}, "HSE06-D3(BJ) against r²SCAN+rVV10": {"on_each_member's_sign": {"agree": 2, "disagree": 1}, "on_each_pair's_order": {"agree": 3, "disagree": 0}, "mean_difference": -0.297, "mean_absolute_difference_as_percent_of_the_mean_size": 64.5, "mean_absolute_difference_in_changes_between_members_as_percent_of_their_mean_size": 43.2}, "rev-vdW-DF2 against r²SCAN+rVV10": {"on_each_member's_sign": {"agree": 3, "disagree": 0}, "on_each_pair's_order": {"agree": 3, "disagree": 0}, "mean_difference": -0.09, "mean_absolute_difference_as_percent_of_the_mean_size": 19.6, "mean_absolute_difference_in_changes_between_members_as_percent_of_their_mean_size": 5.4}, "ωB97M-V against r²SCAN+rVV10": {"on_each_member's_sign": {"agree": 3, "disagree": 0}, "on_each_pair's_order": {"agree": 3, "disagree": 0}, "mean_difference": -0.05, "mean_absolute_difference_as_percent_of_the_mean_size": 12.3, "mean_absolute_difference_in_changes_between_members_as_percent_of_their_mean_size": 32.4}, "RPBE against r²SCAN+rVV10": {"on_each_member's_sign": {"agree": 3, "disagree": 0}, "on_each_pair's_order": {"agree": 0, "disagree": 2, "too_close_to_tell": 1}, "mean_difference": 0.397, "mean_absolute_difference_as_percent_of_the_mean_size": 86.2, "mean_absolute_difference_in_changes_between_members_as_percent_of_their_mean_size": 145.9}, "CCSD(T) on a cluster against r²SCAN+rVV10": {"on_each_member's_sign": {"agree": 2, "disagree": 0}, "on_each_pair's_order": {"agree": 1, "disagree": 0}, "mean_difference": -0.07, "mean_absolute_difference_as_percent_of_the_mean_size": 12.7, "mean_absolute_difference_in_changes_between_members_as_percent_of_their_mean_size": 20.0}}}]}